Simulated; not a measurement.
{"formula": "Cs2SO4", "space_group": "Pnma", "property": "the phonon spectrum, its stability, and the vibrational entropy and zero-point energy", "method": {"name": "harmonic phonons, starting from the crystal as relaxed in r²SCAN", "program": "dft", "settings": {"functional": "r2SCAN"}, "run_in": "r²SCAN", "as_run": ["Harmonic phonons with r²SCAN, by frozen waves at 8 distinct wavevectors, interpolated by phonopy from a superlattice that is at least 12 Å across. The LO–TO splitting is from Born charges and ε∞ found by perturbation theory with r²SCAN."], "by_quantity": ["standard entropy: r²SCAN, harmonic, at 298 K", "heat capacity: r²SCAN, harmonic, at constant volume, at 298 K", "highest phonon at Γ without LO–TO splitting: r²SCAN, harmonic"], "in_general": "Force constants come from frozen waves, after relaxing the crystal again if the functional is another, and the LO–TO splitting from Born charges. Anharmonicity is left out, so a structure that heat keeps stable can have imaginary modes. Soft modes depend strongly on the cell, and therefore on the functional. Nine in ten simple crystals' entropies lie within 6% of measured ones (76 tests; CRC Handbook; Robie and Hemingway, 1995). The DFT code gives the forces and Born charges. Our own scripts find the force constants and frequencies at the calculated wavevectors. phonopy interpolates between them, and the scripts sum over its modes."}, "notes": ["Harmonic phonons with r²SCAN, by frozen waves at 8 distinct wavevectors, interpolated by phonopy from a superlattice that is at least 12 Å across. The LO–TO splitting is from Born charges and ε∞ found by perturbation theory with r²SCAN.", "Dispersion: every mode's frequency in cm⁻¹ along three lines from Γ, in the reciprocal axes of the conventional cell, up to the wave that doubles the primitive cell. A point with * is interpolated. At ζ = 0 the modes have the field of a long wave along that line."], "values": {"has_no_imaginary_phonon_by_r²SCAN": true, "lowest_optical_phonon_at_Γ_(negative_if_imaginary)_by_r²SCAN_in_cm⁻¹": 39, "highest_phonon_at_Γ_without_the_LO_shift_by_r²SCAN_in_cm⁻¹": 1134, "lowest_phonon_among_the_waves_that_double_the_cell_(negative_if_imaginary)_by_r²SCAN_in_cm⁻¹": 25, "most_imaginary_phonon_(negative_or_0_if_there_is_none)_by_r²SCAN_in_cm⁻¹": 0, "top_of_the_phonon_spectrum_by_r²SCAN_in_cm⁻¹": 1152, "mean_phonon_frequency_by_r²SCAN_in_cm⁻¹": 380, "ratio_of_the_lowest_phonon_gap's_upper_edge_to_its_lower_(1_if_there_is_no_gap)_by_r²SCAN": 2.66, "zero-point_energy_by_r²SCAN_in_meV_per_atom": 70.7, "vibrational_entropy_at_298_K_by_r²SCAN_in_J/(K·mol_of_atoms)": 30.3, "harmonic_heat_capacity_at_298_K_by_r²SCAN_in_J/(K·mol_of_atoms)": 18.3}, "structure": {"cell": {"a": 8.279, "b": 6.259, "c": 10.961}, "sites": [["Cs", "4c", 0.0122, 0.25, 0.1983], ["Cs", "4c", 0.3263, 0.25, 0.9086], ["S", "4c", 0.2588, 0.25, 0.5828], ["O", "4c", 0.2027, 0.25, 0.4537], ["O", "4c", 0.4376, 0.25, 0.5881], ["O", "8d", 0.1949, 0.0561, 0.6449]], "relaxed_in": "r²SCAN", "starting_structure": "a measured one from the Crystallography Open Database"}, "notes_on_the_results": {"notes": ["Stability: no mode is imaginary at the wavevectors that were calculated, and the interpolation finds none between them, though it can miss a weak instability to a uniform strain.", "At Γ the optical modes are at 39, 43, 48, 49, 50, 50, 54, 56, 57, 57, 57, 58, 60, 62, 63, 67, 69, 70, 71, 80, 83, 84, 86, 97, 98, 98, 102, 102, 104, 106, 107, 109, 110, 110, 111, 116, 117, 118, 119, 119, 122, 124, 125, 127, 136, 435, 437, 438, 440, 441, 441, 442, 443, 597, 598, 600, 600, 601, 601, 602, 602, 604, 605, 606, 612, 964, 964, 964, 964, 1078, 1085, 1085, 1086, 1086, 1087, 1088, 1101, 1112, 1117, 1132 and 1134 cm⁻¹. That is without the field of a longitudinal wave, with which the highest is 1152 cm⁻¹. No mode elsewhere is higher.", "On the zone's boundary, where a wave doubles the cell, the lowest mode at each point is 25 cm⁻¹ at q = (0, 0, 1/2), 33 cm⁻¹ at q = (1/2, 0, 0), 34 cm⁻¹ at q = (1/2, 0, 1/2), 40 cm⁻¹ at q = (0, 1/2, 0), 42 cm⁻¹ at q = (1/2, 1/2, 0), 43 cm⁻¹ at q = (0, 1/2, 1/2) and 43 cm⁻¹ at q = (1/2, 1/2, 1/2). The softest has 77% of its kinetic energy on Cs and 16% on O, and moves the atoms mostly along a. Here q is in the reciprocal axes of the conventional cell.", "Branches, with each element's share of their kinetic energy: 48 from 0 to 163 cm⁻¹ (50% Cs, 42% O); 8 from 435 to 446 cm⁻¹ (100% O); 12 from 596 to 612 cm⁻¹ (79% O, 21% S); 4 from 964 to 964 cm⁻¹ (100% O); 12 from 1078 to 1152 cm⁻¹ (54% O, 46% S). The widest gap between them spans 352 cm⁻¹. The lowest gap runs from 163 to 435 cm⁻¹, and the frequency of its upper edge is 2.66 times that of its lower edge.", "The mean frequency is 380 cm⁻¹. By element it is 63 for Cs, 665 for S and 467 for O. At 298 K the root-mean-square displacement along one axis, averaged over all directions, is 0.144 Å for Cs, 0.120 Å for S and 0.159 Å for O.", "The zero-point energy is 70.7 meV per atom, and the vibrational free energy, with it, is 17 meV per atom at 298 K, −101 at 600 K and −312 at 1000 K. At 298 K the entropy is 30.3 and the heat capacity at constant volume 18.3 J/(K·mol of atoms), which is 73% of 3R. These leave out anharmonicity and thermal expansion.", "Along (ζ, 0, 0), ζ = 0: 0 (×3), 39, 43, 48, 49, 50, 50, 54, 56, 57, 57, 58, 58, 60, 62, 63, 67, 69, 70, 71, 80, 83, 84, 86, 97, 98, 98, 102, 102, 104, 107, 109, 110 (×2), 111, 116, 117, 118, 119, 119, 122, 124, 125, 127, 135, 160, 435, 437, 438, 440, 441, 441, 442, 443, 597, 598, 600, 601, 601, 602, 602, 604, 604, 606, 611, 612, 964 (×2), 964, 964, 1078, 1085, 1085, 1086, 1086, 1087, 1088, 1112, 1117, 1130, 1134, 1152; ζ = 1/4*: 18, 18, 29, 40, 43, 44, 49, 50, 50, 51, 53, 55, 57, 58, 59, 62, 62, 65, 67, 68, 71, 75, 75, 83, 86, 87, 96, 98, 98, 100, 101, 102, 109, 109, 110, 112, 113, 115, 117, 118, 120, 121, 124, 124, 127, 130, 133, 155, 435, 437, 438, 440, 441, 441, 442, 442, 597, 598, 599, 601, 601, 602, 602, 602, 605, 608, 611, 611, 964 (×2), 964 (×2), 1079, 1083, 1085 (×2), 1086, 1087, 1090, 1111, 1120, 1130, 1137, 1150; ζ = 1/2: 33 (×2), 33 (×2), 44 (×2), 51 (×2), 51 (×2), 53 (×2), 58 (×2), 59 (×2), 65 (×2), 65 (×2), 69 (×2), 83 (×2), 87 (×2), 97 (×2), 98 (×2), 100 (×2), 109 (×2), 113 (×2), 114 (×2), 118 (×2), 120 (×2), 125 (×2), 128 (×2), 143 (×2), 436 (×2), 440 (×2), 441 (×2), 442 (×2), 597 (×2), 599 (×2), 601 (×2), 602 (×2), 608 (×2), 611 (×2), 964 (×2), 964 (×2), 1081 (×2), 1085 (×2), 1087 (×2), 1099 (×2), 1128 (×2), 1143 (×2).", "Along (0, ζ, 0), ζ = 0: 0 (×3), 39, 43, 48, 49, 50, 50, 54, 56, 57, 57, 57, 58, 60, 62, 63, 67, 69, 70, 71, 80, 83, 84, 97, 97, 98, 98, 102, 102, 104, 106, 107, 110 (×2), 111, 113, 116, 117, 118, 119, 119, 124, 125, 127, 136, 163, 435, 437, 438, 440, 441, 441, 442, 443, 597, 598, 600, 600, 601, 602, 602, 604, 605, 606, 609, 612, 964 (×2), 964, 964, 1078, 1085, 1085, 1086, 1087, 1088, 1101, 1112, 1117, 1132, 1134, 1141; ζ = 1/4*: 23, 24, 40, 42, 45, 48, 49, 49, 51, 52, 56, 56, 57, 59, 59, 60, 60, 66, 66, 68, 68, 76, 81, 82, 86, 93, 98, 98, 100 (×2), 104, 104, 104, 107, 112, 112, 113, 115, 116, 118, 118, 119, 124, 124, 125, 128, 130, 155, 435, 436, 437, 439, 442, 443, 444, 445, 597, 597, 598, 599, 602, 603, 605, 605, 606, 606, 609, 610, 964 (×4), 1078, 1082, 1085, 1087, 1091, 1091, 1104, 1112, 1113, 1126, 1127, 1139; ζ = 1/2: 40 (×2), 42 (×2), 48 (×2), 50 (×2), 53 (×2), 54 (×2), 56 (×2), 58 (×2), 67 (×2), 68 (×2), 73 (×2), 78 (×2), 88 (×2), 100 (×2), 100 (×2), 102 (×2), 105 (×2), 112 (×2), 118 (×4), 121 (×2), 121 (×2), 129 (×2), 137 (×2), 435 (×2), 437 (×2), 445 (×2), 446 (×2), 597 (×2), 600 (×2), 603 (×2), 604 (×2), 607 (×2), 608 (×2), 964 (×2), 964 (×2), 1081 (×2), 1082 (×2), 1095 (×2), 1107 (×2), 1116 (×2), 1132 (×2).", "Along (0, 0, ζ), ζ = 0: 0 (×3), 39, 43, 48, 49, 50, 50, 54, 56, 57, 57, 57, 58, 60, 62, 63, 67, 69, 70, 71, 80, 83, 84, 86, 98, 98, 102, 102, 104, 106, 107, 109, 110 (×2), 111 (×2), 116, 117, 118, 119, 122, 124, 125, 127, 136, 161, 435, 437, 438, 440, 441, 441, 442, 443, 598, 600, 600, 601, 601, 601, 602, 602, 605, 606, 609, 612, 964 (×2), 964, 964, 1078, 1085, 1086, 1086, 1087, 1088, 1101, 1112, 1117, 1132, 1134, 1137; ζ = 1/4*: 13, 14, 24, 35, 38, 47, 50, 51, 52, 55, 56, 57, 58, 58, 59, 60, 60, 61, 64, 67, 68, 70, 81, 83, 85, 86, 98, 98, 101, 102, 104, 107, 108, 109, 110, 110, 111, 112, 115, 115, 118, 120, 122, 123, 123, 126, 142, 159, 435, 437, 438, 440, 440, 441, 442, 442, 598, 600, 600, 601 (×2), 601, 602, 602, 605, 605, 609, 611, 964 (×3), 964, 1079, 1085, 1086, 1086, 1086, 1087, 1103, 1110, 1120, 1131, 1134, 1137; ζ = 1/2: 25 (×2), 27 (×2), 45 (×2), 51 (×2), 53 (×2), 54 (×2), 59 (×2), 59 (×2), 62 (×2), 64 (×2), 67 (×2), 83 (×2), 85 (×2), 98 (×2), 101 (×2), 106 (×2), 109 (×2), 110 (×2), 112 (×2), 114 (×2), 120 (×2), 121 (×2), 124 (×2), 152 (×2), 436 (×2), 440 (×2), 440 (×2), 442 (×2), 599 (×2), 601 (×2), 601 (×2), 602 (×2), 605 (×2), 611 (×2), 964 (×2), 964 (×2), 1082 (×2), 1085 (×2), 1087 (×2), 1106 (×2), 1126 (×2), 1136 (×2)."]}, "run_times": {"this_calculation": ["r²SCAN single point (28 atoms, 32 k-points): 31 s on 4 vCPUs (AMD EPYC).", "r²SCAN single point, 109 runs: from 12 s (28 atoms, 32 k-points) to 93 s (56 atoms, 16 k-points) on 16 vCPUs, summing to 59 min.", "r²SCAN DFPT permittivity and Born charges with their ground state (28 atoms, 24 k-points): 1.7 min on 16 vCPUs (AMD EPYC).", "phonopy, phonon spectrum and thermal properties from given force constants (28 atoms): 6 s on 4 vCPUs (AMD EPYC).", "phonopy, phonon dispersion from given force constants (28 atoms): 2 s on 4 vCPUs (AMD EPYC).", "Together these used 16 vCPU-hours."]}}